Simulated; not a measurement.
{"formula": "ErPt3", "space_group": "Pm-3m", "property": "Bader charges", "method": {"name": "r²SCAN, with Bader's analysis of the density", "program": "our DFT code", "known_error": "In our tests on ten compounds of lanthanides with 4f in the core, our DFT code's charge on the lanthanide was 0.03 to 0.08 e higher than VASP's, and no other element's differed by more."}, "notes": ["A Bader charge is not an oxidation state: in a salt it's usually smaller, and in an alloy it also counts how the atoms share the space.", "Our own script averages the atoms' charges, and gives any maximum of the density on a bond between two like atoms of a non-metal or metalloid to those atoms.", "Electrons between the atoms, as in an electride, count as an atom's unless the density has a maximum there.", "The values leave out spin–orbit coupling.", "The remaining notes are on the crystal's structure and ground state.", "Er is calculated as trivalent, with its 4f electrons held in the core, so their moment and levels are left out. Its PAW file is pslibrary's, regenerated with an added f projector that was set by agreement with VASP.", "The ground state's values with spin–orbit coupling are our DFT code's without it, plus the changes that VASP finds in r²SCAN, since our DFT code can't add it with our PAW files that hold 4f electrons in the core."], "values": {"mean_charges_e": {"Er": 1.72, "Pt": -0.57}, "mean_basin_volumes_Å3": {"Er": 12.4, "Pt": 18.3}}, "structure": {"cell": {"a": 4.066}, "sites": [["Er", "1a", 0, 0, 0], ["Pt", "3c", 0, 0.5, 0.5]], "relaxed_in": "r²SCAN", "starting_structure": "a measured one from the Crystallography Open Database"}, "ground_state": {"method": "r²SCAN", "program": "our DFT code", "energy_above_hull_meV_per_atom": 0, "magnetic_order_without_4f_moments": "none"}, "run_times": {"this_property": ["Our DFT code, r²SCAN single point with Bader charges (4 atoms, 3,456 k-points): 12 s on 4 vCPUs (AMD EPYC)."]}}